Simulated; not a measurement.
{"molecule": "MnEt(CO)4", "what": "How tetracarbonyl(ethyl)manganese ionises, takes up an electron and breaks into ions, in the gas", "formula": "C6H5MnO4", "ligands": {"Et": "ethyl", "CO": "carbonyl"}, "about": "Each species is calculated as one molecule in vacuum, in its lowest form found. Molecules are chosen to fill series, and some have never been made.", "note": "MnEt(CO)4 has 1 further Mn–C contact at a bonding distance (2.24 Å) and 1 further Mn–H contact at a bonding distance (1.76 Å).", "series": ["The ions of Mn(CO)4X, in the gas", "Ions by the loss of X from Mn(CO)4X, in the gas", "Ions by the loss of CO from Mn(CO)4X, in the gas"], "method": {"program": "PySCF 2.15.1, with density fitting. Our own code converges most of its orbitals, by direct minimisation, moves the atoms, and does some of its sums in a faster order.", "structures": "Relaxed in ωB97X-D3(BJ) and def2-TZVP (def2-SVP on C and H past 12 atoms), with core potentials beyond Kr, and with diffuse s and p functions for an anion. Differences of its forces gave the harmonic vibrations. Hirshfeld's charges and spins rest on spherical, spin-restricted Hartree–Fock atoms in their ground configurations, with fractional fillings.", "search": "A neutral's shapes, conformers and spins were searched with the learned potential OrbMol-v2, and then with DFT. Each ion was relaxed in its likely spins, first in def2-SVP, from the neutral's structure, from forms that the potential proposed and, with up to 8 atoms, from stretched and bent ones. It's the lowest form that any start reached, even if its bonds changed. Other isomers weren't searched for, and may lie lower.", "energies": "Differences of single points on those structures, with all electrons and scalar relativity (X2C), in x2c-TZVPPall with diffuse s, p and d functions (on H, x2c-TZVPall with a diffuse s). Each electronic state is the lowest found in ωB97X-D3(BJ), and the other methods start from it. Open shells are unrestricted, and so is a singlet where that was found to lower it. The main method is ωB97M-V, whose VV10 term is added after convergence, and B2GP-PLYP is a double hybrid. Each species has the spin that is lowest in ωB97M-V, unless all three other functionals put another lower. PBE0, and r²SCAN more so, tend to spread a hole or an extra electron too widely, which makes such ions too stable. An anion counts only if it holds its electron, in ωB97M-V and at its own structure, since the energy of one that doesn't depends on the basis.", "shared_terms": "Every method's value includes the same spin–orbit shift, from two-component X2C with Boettger's screening, in a split-valence basis, with 30% exact and 70% non-collinear Slater exchange, whose spin part is scaled where a transition metal's spin would otherwise change. In tests that scaling itself lowered a state by up to 0.14 eV (2% of an ionisation energy), and which states had it isn't recorded. The shift can also miss much of a degenerate level's lowering, which matters most in small radicals of heavy metals. Adiabatic values and thresholds are for 0 K, with the same unscaled zero-point energies. Vertical ones have none. An affinity is positive where the anion lies below the neutral.", "neutrals_whose_search_was_refined_in_PBE0-D3(BJ)_in_dft": ["MnEt(CO)4", "Mn(CO)4", "C2H5", "CO"]}, "checks_against_measurements": ["On 24 measured vertical ionisation energies of transition metals' compounds (d⁰ and d¹⁰ halides and oxides, metallocenes and two carbonyls), ωB97M-V is off by a mean of 0.22 eV (2.3%), which passes the limit of 5% that was set beforehand, as do its trends. It had no case like this one, so this counts as unchecked.", "On 23 measured adiabatic ionisation energies of transition metals' compounds (small oxides, carbonyls, Cp compounds and three monofluorides), ωB97M-V is off by a mean of 0.22 eV (2.9%), which passes the limit of 5% that was set beforehand, as do its trends. It had no case like this one, so this counts as unchecked.", "On 36 measured adiabatic electron affinities of transition metals' compounds (mostly oxides and carbonyls, with only two halides), ωB97M-V is off by a mean of 0.20 eV (9.8%), which passes the limit of 12% that was set beforehand, as do its trends. It had no case like this one, so this counts as unchecked.", "On 14 measured vertical detachment energies (two thirds of them of metal halides' closed-shell anions), ωB97M-V is off by a mean of 0.13 eV (2.7%), but that is too few to judge. It gave no value for 1 more. Its mean signed error is -2.0%, and its largest is 0.22 eV. Its differences between related molecules are 17% off, and 5 of the 5 that are clearly not zero have the right sign. The other methods' mean errors are PBE0-D3(BJ) 11.1% on 14, r²SCAN-D4 15.0% on 14, B2GP-PLYP-D3(BJ) 5.4% on 14, CCSD(T) 1.2% on 14.", "On 16 measured thresholds of dissociative ionisation (of halomethanes, three hydrides and three carbonyls), ωB97M-V is off by a mean of 0.25 eV (2.1%), which passes the limit of 3% that was set beforehand, as do its trends. It had no case like this one, so this counts as unchecked.", "Vertical affinities and the other thresholds have no check of their own."], "check_of_the_search": "120 of these molecules, of up to 25 atoms, were drawn at random and calculated again from other starts, with twice the search. Of 63 main-group ones, 59 kept their ionisation energies and adiabatic affinity within 0.05 eV (about 0.5% of an ionisation energy), and in 1 a value changed by over 0.2 eV or only one search found the ion. Of 57 with a transition metal, 54 kept their ionisation energies and adiabatic affinity within 0.05 eV (about 0.5% of an ionisation energy), and in none a value changed by over 0.2 eV or only one search found the ion.", "check_in_a_second_code": "Psi4 1.11 repeated ωB97M-V's single points for 56 small molecules drawn at random, from its own first guess and with no search for the electronic state. Of 99 adiabatic ionisation energies and affinities, 88 agree within 0.02 eV (about 0.2% of an ionisation energy, or 1% of an affinity), and 9 differ by over 0.1 eV. In 8 of those Psi4's total energies are the higher, as they would be if it stopped in a higher state. The median difference is 0.3 meV. ", "doubts": ["Some of these results are doubtful; see the notes after them."], "ionisation": {"vertical_ionisation_energy": {"eV": {"ωB97M-V": 7.96, "PBE0-D3(BJ)": 8.1, "r²SCAN-D4": 8.3, "B2GP-PLYP-D3(BJ)": 8.9}, "agreement": "They agree on its sign, and span 0.94 eV (12% of ωB97M-V's).", "of_which_eV": {"spin–orbit": 0.0}}, "adiabatic_ionisation_energy": {"eV": {"ωB97M-V": 7.45, "PBE0-D3(BJ)": 7.76, "r²SCAN-D4": 8.08, "B2GP-PLYP-D3(BJ)": 8.79}, "agreement": "They agree on its sign, and span 1.34 eV (18% of ωB97M-V's).", "of_which_eV": {"zero-point": -0.04, "spin–orbit": 0.0}}, "the_ion's_relaxation_from_the_neutral's_structure_in_ωB97M-V_eV": -0.47, "the_orbital_that_is_emptied_in_ωB97M-V": {"percent_on": {"Mn 3d": 73, "O 2p": 12, "C 2p": 12}, "rms_radius_Å": 1.4, "without_that_electron_it_is_a": "doublet"}}, "attachment": {"adiabatic_electron_affinity": {"the_ion_is": "rearranged", "eV": {"ωB97M-V": 1.28, "PBE0-D3(BJ)": 1.59, "r²SCAN-D4": 1.73, "B2GP-PLYP-D3(BJ)": 1.97}, "agreement": "They agree on its sign, and span 0.69 eV (54% of ωB97M-V's).", "of_which_eV": {"zero-point": 0.06, "spin–orbit": 0.0}}, "anion's_vertical_detachment_energy": {"the_ion_is": "rearranged", "eV": {"ωB97M-V": 2.23, "PBE0-D3(BJ)": 2.48, "r²SCAN-D4": 2.62, "B2GP-PLYP-D3(BJ)": 3.06}, "agreement": "They agree on its sign, and span 0.83 eV (37% of ωB97M-V's).", "of_which_eV": {"spin–orbit": 0.0}}, "the_extra_electron's_orbital_in_the_relaxed_anion_in_ωB97M-V": {"percent_on": {"Mn 3d": 46, "C 2p": 28, "O 2p": 13, "C 2s": 5, "beyond the free atoms' filled and partly filled shells": 5}, "rms_radius_Å": 1.7, "without_that_electron_it_is_a": "singlet"}, "notes": ["At the neutral's structure, MnEt(CO)4⁻ isn't bound in these calculations, so no vertical affinity is given.", "MnEt(CO)4⁻ has 1 stretched or broken Mn–C bond (3.05 Å) and 1 stretched or broken Mn–H bond (3.22 Å).", "A spectrum is unlikely to show the adiabatic value, since that form is so unlike the neutral, and a barrier may lie between them."]}, "breaking": {"a_threshold_is": "The least energy that an electron has to bring, for two parts at rest in their lowest forms. An ion can appear later than that, since no barrier or rate of breaking is calculated, and attachment happens only at the molecule's resonances, which aren't calculated either. A negative threshold means that the step gives out energy. To break a bond into neutrals or an ion pair, an electron usually has to excite the molecule first, which can take several eV more than the energy given. Only the breaks that are listed were calculated, and another, such as one within a ligand or the loss of H2 or HX, may need less.", "breaks": [{"parts": [{"species": "Mn(CO)4", "name": "tetracarbonylmanganese", "spins": {"Mn(CO)4": "doublet", "Mn(CO)4⁺": "quintet", "Mn(CO)4⁻": "triplet"}, "in_ωB97M-V_eV": {"adiabatic ionisation energy": 6.46, "adiabatic electron affinity": 1.96}}, {"species": "C2H5", "name": "ethyl radical", "spins": {"C2H5": "doublet", "C2H5⁺": "singlet", "C2H5⁻": "singlet"}, "in_ωB97M-V_eV": {"adiabatic ionisation energy": 7.99, "adiabatic electron affinity": -0.24}}], "thresholds": [{"bond dissociation energy at 0 K": "MnEt(CO)4 → Mn(CO)4 + C2H5", "eV": {"ωB97M-V": 2.68, "PBE0-D3(BJ)": 2.39, "r²SCAN-D4": 2.49, "B2GP-PLYP-D3(BJ)": 3.23}, "agreement": "They agree on its sign, and span 0.84 eV (31% of ωB97M-V's).", "of_which_eV": {"zero-point": -0.22, "spin–orbit": 0.0}}, {"dissociative ionisation": "e⁻ + MnEt(CO)4 → Mn(CO)4⁺ + C2H5 + 2 e⁻", "eV": {"ωB97M-V": 9.14, "PBE0-D3(BJ)": 9.46, "r²SCAN-D4": 10.4, "B2GP-PLYP-D3(BJ)": 10.97}, "agreement": "They agree on its sign, and span 1.83 eV (20% of ωB97M-V's).", "of_which_eV": {"zero-point": -0.32, "spin–orbit": 0.0}, "dissociation_energy_of_MnEt(CO)4⁺_into_these_in_ωB97M-V_eV": 1.69}, {"dissociative ionisation": "e⁻ + MnEt(CO)4 → Mn(CO)4 + C2H5⁺ + 2 e⁻", "eV": {"ωB97M-V": 10.67, "PBE0-D3(BJ)": 10.56, "r²SCAN-D4": 10.77, "B2GP-PLYP-D3(BJ)": 11.32}, "agreement": "They agree on its sign, and span 0.76 eV (7% of ωB97M-V's).", "of_which_eV": {"zero-point": -0.18, "spin–orbit": 0.0}, "dissociation_energy_of_MnEt(CO)4⁺_into_these_in_ωB97M-V_eV": 3.22}, {"dissociative attachment": "e⁻ + MnEt(CO)4 → Mn(CO)4⁻ + C2H5", "eV": {"ωB97M-V": 0.72, "PBE0-D3(BJ)": 0.24, "r²SCAN-D4": -0.02, "B2GP-PLYP-D3(BJ)": -0.32}, "agreement": "They disagree on its sign, and span 1.04 eV (144% of ωB97M-V's).", "of_which_eV": {"zero-point": -0.22, "spin–orbit": 0.0}, "dissociation_energy_of_MnEt(CO)4⁻_into_these_in_ωB97M-V_eV": 2.0}, {"dissociative attachment": "e⁻ + MnEt(CO)4 → Mn(CO)4 + C2H5⁻", "eV": {"ωB97M-V": 2.92, "PBE0-D3(BJ)": 2.78, "r²SCAN-D4": 2.93, "B2GP-PLYP-D3(BJ)": 3.57}, "agreement": "They agree on its sign, and span 0.79 eV (27% of ωB97M-V's).", "of_which_eV": {"zero-point": -0.26, "spin–orbit": 0.0}, "dissociation_energy_of_MnEt(CO)4⁻_into_these_in_ωB97M-V_eV": 4.2}, {"ion pair": "e⁻ + MnEt(CO)4 → Mn(CO)4⁻ + C2H5⁺ + e⁻", "eV": {"ωB97M-V": 8.72, "PBE0-D3(BJ)": 8.4, "r²SCAN-D4": 8.26, "B2GP-PLYP-D3(BJ)": 7.77}, "agreement": "They agree on its sign, and span 0.95 eV (11% of ωB97M-V's).", "of_which_eV": {"zero-point": -0.19, "spin–orbit": 0.0}}]}, {"parts": [{"species": "MnEt(CO)3", "name": "tricarbonyl(ethyl)manganese", "spins": {"MnEt(CO)3": "singlet", "MnEt(CO)3⁺": "sextet", "MnEt(CO)3⁻": "doublet"}, "in_ωB97M-V_eV": {"adiabatic ionisation energy, to MnEt(CO)3⁺ (rearranged)": 6.85, "adiabatic electron affinity": 1.33}, "notes": ["MnEt(CO)3 has 1 further Mn–C contact at a bonding distance (2.22 Å) and 1 further Mn–H contact at a bonding distance (1.76 Å).", "MnEt(CO)3⁺ has 1 stretched or broken Mn–H bond (3.11 Å)."]}, {"species": "CO", "name": "carbon monoxide", "spins": {"CO": "singlet", "CO⁺": "doublet"}, "in_ωB97M-V_eV": {"adiabatic ionisation energy": 14.21}, "notes": ["No form of CO⁻ was found that holds its electron and lies less than 1 eV above CO, in ωB97X-D3(BJ) and without zero-point energy."]}], "thresholds": [{"bond dissociation energy at 0 K": "MnEt(CO)4 → MnEt(CO)3 + CO", "eV": {"ωB97M-V": 1.34, "PBE0-D3(BJ)": 1.52, "r²SCAN-D4": 1.67, "B2GP-PLYP-D3(BJ)": 1.79}, "agreement": "They agree on its sign, and span 0.45 eV (34% of ωB97M-V's).", "of_which_eV": {"zero-point": -0.13, "spin–orbit": 0.0}}, {"dissociative ionisation": "e⁻ + MnEt(CO)4 → MnEt(CO)3⁺ (rearranged) + CO + 2 e⁻", "eV": {"ωB97M-V": 8.2, "PBE0-D3(BJ)": 8.81, "r²SCAN-D4": 10.12, "B2GP-PLYP-D3(BJ)": 10.09}, "agreement": "They agree on its sign, and span 1.92 eV (23% of ωB97M-V's).", "of_which_eV": {"zero-point": -0.3, "spin–orbit": 0.0}, "dissociation_energy_of_MnEt(CO)4⁺_into_these_in_ωB97M-V_eV": 0.75}, {"dissociative ionisation": "e⁻ + MnEt(CO)4 → MnEt(CO)3 + CO⁺ + 2 e⁻", "eV": {"ωB97M-V": 15.56, "PBE0-D3(BJ)": 15.5, "r²SCAN-D4": 15.51, "B2GP-PLYP-D3(BJ)": 15.81}, "agreement": "They agree on its sign, and span 0.31 eV (2% of ωB97M-V's).", "of_which_eV": {"zero-point": -0.13, "spin–orbit": 0.0}, "dissociation_energy_of_MnEt(CO)4⁺_into_these_in_ωB97M-V_eV": 8.11}, {"dissociative attachment": "e⁻ + MnEt(CO)4 → MnEt(CO)3⁻ + CO", "eV": {"ωB97M-V": 0.01, "PBE0-D3(BJ)": -0.08, "r²SCAN-D4": -0.11, "B2GP-PLYP-D3(BJ)": 1.16}, "agreement": "They disagree on its sign, and span 1.27 eV.", "of_which_eV": {"zero-point": -0.18, "spin–orbit": 0.0}, "dissociation_energy_of_MnEt(CO)4⁻_into_these_in_ωB97M-V_eV": 1.28}, {"ion pair": "e⁻ + MnEt(CO)4 → MnEt(CO)3⁻ + CO⁺ + e⁻", "eV": {"ωB97M-V": 14.22, "PBE0-D3(BJ)": 13.89, "r²SCAN-D4": 13.72, "B2GP-PLYP-D3(BJ)": 15.18}, "agreement": "They agree on its sign, and span 1.46 eV (10% of ωB97M-V's).", "of_which_eV": {"zero-point": -0.18, "spin–orbit": 0.0}}]}], "notes": ["In ωB97M-V the lowest dissociative ionisation here is e⁻ + MnEt(CO)4 → MnEt(CO)3⁺ (rearranged) + CO + 2 e⁻, at 8.20 eV. It's the lowest in the other methods too.", "Of the thresholds given, the lowest whose ion keeps its own bonds is e⁻ + MnEt(CO)4 → Mn(CO)4⁺ + C2H5 + 2 e⁻, at 9.14 eV.", "In ωB97M-V the lowest dissociative attachment here is e⁻ + MnEt(CO)4 → MnEt(CO)3⁻ + CO, at 0.01 eV. Another is lower in B2GP-PLYP-D3(BJ)."]}, "structures": [{"species": "MnEt(CO)4", "spin": "singlet", "in_ωB97X-D3(BJ)": {"parts": [{"part": "Mn", "count": 1, "Hirshfeld_charge_e": -0.02}, {"part": "Et", "count": 1, "distances_Å": {"Mn–C": 2.04}, "Hirshfeld_charge_e": 0.0}, {"part": "CO", "count": 1, "distances_Å": {"Mn–C": 1.827}, "Hirshfeld_charge_e": -0.04}, {"part": "CO", "count": 1, "distances_Å": {"Mn–C": 1.807}, "Hirshfeld_charge_e": -0.02}, {"part": "CO", "count": 2, "distances_Å": {"Mn–C": 1.863}, "Hirshfeld_charge_e": 0.04}], "angles_degrees": {"C–Mn–C": [88, 89, 92, 97, 100, 163, 176]}, "zero_point_energy_eV": 2.736, "atoms_Å": "Mn 0.000 0.000 0.000; C -0.382 -2.196 -0.258; C 0.518 -1.778 0.856; H -1.323 -2.673 0.050; H -0.804 -1.281 -0.896; H 0.095 -2.787 -1.053; H 0.141 -1.984 1.864; H 1.561 -2.101 0.760; C -0.740 1.266 -1.090; O -1.202 2.062 -1.771; C 0.957 1.052 1.115; O 1.585 1.663 1.852; C -1.429 0.096 1.192; O -2.277 0.164 1.949; C 1.503 -0.147 -1.090; O 2.443 -0.226 -1.729"}}, {"species": "MnEt(CO)4⁺", "spin": "doublet", "⟨S²⟩_in_ωB97M-V": 0.77, "spins_relaxed": ["doublet", "quartet", "sextet"], "electronic_energies_of_other_low_spins_over_this_one_eV": {"quartet": {"ωB97M-V": 0.65, "PBE0-D3(BJ)": 0.7, "r²SCAN-D4": 1.16, "B2GP-PLYP-D3(BJ)": 1.17}}, "starts_relaxed": {"by the learned potential": 66, "by DFT": 6}, "in_ωB97X-D3(BJ)": {"parts": [{"part": "Mn", "count": 1, "Hirshfeld_charge_e": 0.1, "Hirshfeld_spin": 0.96}, {"part": "Et", "count": 1, "distances_Å": {"Mn–C": 2.026}, "Hirshfeld_charge_e": 0.21, "Hirshfeld_spin": -0.02}, {"part": "CO", "count": 1, "distances_Å": {"Mn–C": 1.911}, "Hirshfeld_charge_e": 0.18, "Hirshfeld_spin": 0.04}, {"part": "CO", "count": 2, "distances_Å": {"Mn–C": 1.92}, "Hirshfeld_charge_e": 0.16, "Hirshfeld_spin": -0.02}, {"part": "CO", "count": 1, "distances_Å": {"Mn–C": 1.998}, "Hirshfeld_charge_e": 0.2, "Hirshfeld_spin": 0.06}], "angles_degrees": {"C–Mn–C": [85, 88, 90, 92, 110, 165, 177]}, "zero_point_energy_eV": 2.696, "atoms_Å": "Mn 0.000 0.000 0.000; C 0.188 -1.837 1.313; C 1.135 -0.704 1.524; H -0.585 -1.639 0.445; H -0.494 -2.029 2.152; H 0.653 -2.767 0.962; H 2.184 -0.917 1.291; H 1.039 -0.180 2.481; C 1.115 1.548 0.119; O 1.799 2.436 0.225; C 1.245 -0.803 -1.222; O 1.999 -1.278 -1.912; C -1.359 0.231 -1.447; O -2.117 0.379 -2.263; C -1.187 0.752 1.309; O -1.859 1.188 2.103"}}, {"species": "MnEt(CO)4⁻", "spin": "doublet", "⟨S²⟩_in_ωB97M-V": 0.76, "spins_relaxed": ["doublet", "quartet"], "starts_relaxed": {"by the learned potential": 25, "by DFT": 4}, "in_ωB97X-D3(BJ)": {"parts": [{"part": "Mn", "count": 1, "Hirshfeld_charge_e": -0.09, "Hirshfeld_spin": 0.64}, {"part": "Et", "count": 1, "distances_Å": {"Mn–C": 2.128}, "Hirshfeld_charge_e": -0.27, "Hirshfeld_spin": 0.04}, {"part": "CO", "count": 1, "distances_Å": {"Mn–C": 1.795}, "Hirshfeld_charge_e": -0.2, "Hirshfeld_spin": 0.04}, {"part": "CO", "count": 1, "distances_Å": {"Mn–C": 1.787}, "Hirshfeld_charge_e": -0.17, "Hirshfeld_spin": 0.0}, {"part": "CO", "count": 2, "distances_Å": {"Mn–C": 1.822}, "Hirshfeld_charge_e": -0.14, "Hirshfeld_spin": 0.14}], "angles_degrees": {"C–Mn–C": [83, 94, 95, 97, 98, 160, 166]}, "zero_point_energy_eV": 2.674, "atoms_Å": "Mn 0.000 0.000 0.000; C -0.348 -3.025 -0.199; C 0.328 -1.983 0.701; H -0.189 -4.068 0.146; H -1.440 -2.867 -0.252; H 0.026 -2.968 -1.236; H -0.049 -2.099 1.734; H 1.410 -2.203 0.758; C -0.504 1.459 -0.917; O -0.823 2.410 -1.507; C 0.920 0.831 1.287; O 1.523 1.342 2.139; C -1.586 -0.174 0.880; O -2.560 -0.322 1.490; C 1.391 -0.390 -1.110; O 2.306 -0.674 -1.762"}}], "notes_on_the_results": {"doubts": ["ωB97M-V lies 0.61 eV outside the other functionals' range for e⁻ + MnEt(CO)4 → MnEt(CO)3⁺ (rearranged) + CO + 2 e⁻ (and over 0.3 eV for the adiabatic ionisation energy, the adiabatic electron affinity and 3 more thresholds), so the main value is unsure. In smaller compounds of transition metals where it did so, CCSD(T) usually lay towards the others.", "The double hybrid lies 1.15 eV outside the other functionals' range for e⁻ + MnEt(CO)4 → MnEt(CO)3⁻ + CO (and over 0.6 eV for the vertical ionisation energy, the adiabatic ionisation energy and 2 more thresholds). Either side may be wrong, as where one determinant describes a species badly.", "The quartet of Mn(CO)4 lies too close to its doublet to be sure of its spin.", "In the reference determinant of B2GP-PLYP-D3(BJ), Mn(CO)4 is a mixture of spins (⟨S²⟩ is 1.08, against 0.75 for a pure doublet), which makes B2GP-PLYP-D3(BJ) less sure.", "The methods disagree on the spin of Mn(CO)4⁺: the triplet is lower in r²SCAN-D4 and B2GP-PLYP-D3(BJ), by up to 0.14 eV. The relaxed Mn(CO)4⁺ is taken as the quintet in every method.", "The methods disagree on the spin of Mn(CO)4⁺: the singlet is lower in r²SCAN-D4, by up to 0.07 eV. The relaxed Mn(CO)4⁺ is taken as the quintet in every method.", "The methods disagree on the spin of MnEt(CO)3⁺: the quartet is lower in PBE0-D3(BJ) and r²SCAN-D4, by up to 0.51 eV. The relaxed MnEt(CO)3⁺ is taken as the sextet in every method.", "The methods disagree on the spin of MnEt(CO)3⁺: the doublet is lower in r²SCAN-D4, by up to 0.55 eV. The relaxed MnEt(CO)3⁺ is taken as the sextet in every method.", "In the reference determinant of B2GP-PLYP-D3(BJ), MnEt(CO)3⁻ is a mixture of spins (⟨S²⟩ is 1.61, against 0.75 for a pure doublet), which makes B2GP-PLYP-D3(BJ) less sure."]}, "run_times": ["ωB97X-D3(BJ) relaxations of a neutral species, with its vibrations, and its single points in four functionals and with spin–orbit coupling, and its ions at that structure, its Hartree–Fock orbitals and its dipole in small fields, in PySCF, 3 runs (9 to 16 atoms): 1,505 to 2,385 s each on 8 vCPUs (AMD EPYC, Intel Xeon).", "search over the ions' shapes, conformers and spins, with the learned potential OrbMol-v2, 4 runs (7 to 16 atoms): 34 to 169 s each on 4 vCPUs (AMD EPYC).", "ωB97X-D3(BJ) relaxations of a cation, with its vibrations, and its single points in four functionals and with spin–orbit coupling, in PySCF, 3 runs (9 to 16 atoms): 2,219 to 3,234 s each on 8 vCPUs (AMD EPYC).", "ωB97X-D3(BJ) relaxations of an anion, with its vibrations, and its single points in four functionals and with spin–orbit coupling, in PySCF, 3 runs (9 to 16 atoms): 2,401 to 3,695 s each on 8 vCPUs (AMD EPYC).", "ωB97X-D3(BJ) relaxations of a neutral species, with its vibrations, and its single points in four functionals and with spin–orbit coupling, and its ions at that structure, its Hartree–Fock orbitals and its dipole in small fields, in PySCF, 2 runs (2 to 7 atoms): 21 to 108 s each on 4 vCPUs (AMD EPYC).", "ωB97X-D3(BJ) relaxations of a cation, with its vibrations, and its single points in four functionals and with spin–orbit coupling, in PySCF, 2 runs (2 to 7 atoms): 26 to 83 s each on 4 vCPUs (AMD EPYC).", "ωB97X-D3(BJ) relaxations of an anion, with its vibrations, and its single points in four functionals and with spin–orbit coupling, in PySCF (7 atoms): 101 s on 4 vCPUs (Intel Xeon).", "search over shapes, conformers and spins, with the learned potential OrbMol-v2 (14 atoms): 96 s on 4 vCPUs (AMD EPYC).", "ωB97X-D3(BJ) relaxations of an anion, in PySCF (2 atoms): 14 s on 4 vCPUs (AMD EPYC)."]}